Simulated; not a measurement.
{"formula": "Y5Pt4", "space_group": "Pnma", "property": "relaxed structure and formation energy", "method": {"name": "r²SCAN", "program": "our DFT code", "known_error": "On alloys and other crystals with few anions or none in our tests, it missed measured formation enthalpies by 0.05 eV per atom and volumes by 1.5% on average. Its competing phases and elements may have used any of our builds. Put on one zero, their energies agreed within 0.13 meV per atom in nine of ten, but about one magnetic run in fifty ended in another state."}, "notes": ["A learned potential took the relaxation's first steps, and DFT finished it. No distortion of lower symmetry was looked for, except any that an order of spins or orbitals brings, so the crystal may be unstable against one.", "The values with spin–orbit coupling rest on a further run, with no atom moved. All the others leave it out. In our tests on six compounds, our DFT code and VASP differed by 0.01 eV per atom on average in the coupling's effect on the formation energy.", "The hull is built from a list of measured and predicted phases of these elements, in the same method. Most of those were relaxed by a learned potential and then loosely by DFT, which in a few left the potential's cell as it was.", "In our tests the cohesive energies of 22 transition metals missed by 0.4 eV per atom on average, and a compound carries its elements' errors in proportion.", "The states at the Fermi level are averaged over about 0.1 eV.", "A label such as Y1 counts that element's sites, in the structure's order.", "The formation energy is relative to hcp Y (ferromagnetic in r²SCAN, unlike the real metal; the moments lower that metal by about 40 meV per Y atom) and fcc Pt.", "Our list of phases has no other structure of this formula, so none was compared."], "structure": {"cell": {"a": 7.506, "b": 14.614, "c": 7.574}, "sites": [["Y", "4c", 0.1794, 0.25, 0.0117], ["Y", "8d", 0.0044, 0.5934, 0.6811], ["Y", "8d", 0.1585, 0.6216, 0.1671], ["Pt", "4c", 0.0457, 0.25, 0.6132], ["Pt", "4c", 0.3105, 0.25, 0.3601], ["Pt", "8d", 0.1816, 0.0418, 0.9677]], "relaxed_in": "r²SCAN", "before_relaxation": {"source": "a calculated one from the Materials Project", "space_group": "Pnma", "cell": {"a": 7.507, "b": 14.609, "c": 7.58}, "sites": [["Y", "4c", 0.1819, 0.25, 0.0118], ["Y", "8d", 0.0017, 0.5935, 0.6805], ["Y", "8d", 0.1562, 0.6218, 0.1679], ["Pt", "4c", 0.0482, 0.25, 0.612], ["Pt", "4c", 0.3135, 0.25, 0.3598], ["Pt", "8d", 0.1828, 0.0416, 0.9682]]}}, "values": {"formation_energy_eV_per_atom": -1.225, "energy_above_hull_meV_per_atom": 9, "cohesive_energy_eV_per_atom": 6.04, "band_gap_eV": 0.0, "states_at_fermi_level_per_eV_per_atom": 0.71, "unenhanced_sommerfeld_coefficient_mJ_per_K2_per_mol_of_atoms": 1.66, "density_g_per_cm3": 9.79, "volume_Å3_per_atom": 23.08, "magnetic_order": "none", "formation_energy_with_spin_orbit_eV_per_atom": -1.205, "band_gap_with_spin_orbit_eV": 0.0, "states_at_fermi_level_with_spin_orbit_per_eV_per_atom": 0.69, "dimensions_of_bonding": 3, "is_polar": false, "nearest_neighbours_Å": {"Pt–Pt": 2.76, "Y–Pt": 2.82}, "neighbours": {"Y1": "6 Pt at 2.82 to 3.18 Å and 8 Y (2 at 3.43, 2 at 3.44 and 4 at 3.54 Å)", "Y2": "7 Pt at 2.96 to 3.32 Å and 3 Y (2 at 3.54 and 1 at 3.56 Å)", "Y3": "6 Pt at 2.83 to 3.00 Å and 3 Y (1 at 3.43, 1 at 3.44 and 1 at 3.56 Å)", "Pt1": "1 Pt at 2.76 Å and 8 Y at 2.91 to 3.22 Å", "Pt2": "1 Pt at 2.76 Å and 8 Y at 2.82 to 3.30 Å", "Pt3": "8 Y at 2.83 to 3.32 Å and 1 Pt at 3.03 Å"}, "lowest_mixture_of_other_formulas": [{"formula": "YPt", "space_group": "Pnma", "share_of_atoms": 0.556, "formation_energy_eV_per_atom": -1.351, "structure_is_from": "the Materials Project"}, {"formula": "Y5Pt3", "space_group": "P4/ncc", "share_of_atoms": 0.444, "formation_energy_eV_per_atom": -1.088, "structure_is_from": "Alexandria"}], "energy_above_that_mixture_meV_per_atom": 9}, "notes_on_the_results": {"notes": ["The relaxed crystal is itself among the listed phases, one from the Materials Project, and the Materials Project or the COD lists a sample in its space group.", "No lower state came from starting with parallel or opposed spins."]}, "run_times": {"relaxation_and_ground_state": ["The learned potential PET-MAD, first guess at the structure, which DFT may not use (36 atoms): 13 s on 4 vCPUs (Intel Xeon).", "Our DFT code, r²SCAN single point, 15 runs: from 17 s (36 atoms, 48 k-points, light settings) to 75 s (72 atoms, 24 k-points, spin-polarised, light settings) on 16 vCPUs (AMD EPYC), summing to 10 min.", "Our DFT code, r²SCAN relaxation (36 atoms, 48 k-points, 5 steps): 43 s on 16 vCPUs (AMD EPYC).", "Our DFT code, r²SCAN single point with band energies (36 atoms, 64 k-points, bands at 84 k-points): 59 s on 16 vCPUs (AMD EPYC).", "Our DFT code, r²SCAN single point with density of states (36 atoms, 24 k-points, 192-point k-mesh for the density of states): 30 s on 16 vCPUs (AMD EPYC).", "Our DFT code, r²SCAN+SOC single point with density of states (36 atoms, 24 k-points, 192-point k-mesh for the density of states): 2.5 min on 16 vCPUs (AMD EPYC).", "Together these used 4.0 vCPU-hours."]}}